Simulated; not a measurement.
{"formula": "CdCoIO6", "space_group": "P312", "property": "effective masses", "method": {"name": "r²SCAN without spin–orbit coupling or phonons, as the bare bands' conductivity masses, averaged over each edge's carriers at 300 K", "program": "The DFT code and BoltzTraP2 26.3.1"}, "notes": ["A carrier's mass is the harmonic mean over directions.", "The distance to the next band is the least at one k-point, among the states within 0.1 eV of the edge.", "Spin–orbit coupling on its heavy atoms can change the masses markedly.", "Coordinates of k are in the reciprocal axes of the conventional cell.", "The remaining notes are on the crystal's structure and ground state.", "The gap of an oxide of Zn, Cd, In or tetravalent Sn in r²SCAN is often half the real one."], "caution": "Some of these results are doubtful; see the notes after them.", "structure": {"cell": {"a": 4.984, "c": 4.888}, "sites": [["Cd", "1a", 0, 0, 0], ["Co", "1d", "1/3", "2/3", 0.5], ["I", "1f", "2/3", "1/3", 0.5], ["O", "6l", 0.3687, -0.0001, 0.7143]], "relaxed_in": "r²SCAN", "starting_structure": "a calculated one from the Alexandria database"}, "values": {"electron_mass_mₑ": 0.48, "electron_masses_by_direction_mₑ": {"in the ab plane": 0.51, "along c": 0.42}, "electron_density_of_states_mass_mₑ": 0.47, "effective_density_of_conduction_states_at_300_K_per_cm3": 8.1e+18, "conduction_bottom_at": "Γ", "distance_to_the_next_conduction_band_eV": 1.03, "hole_mass_mₑ": 12, "hole_masses_by_direction_mₑ": {"in the ab plane": 12, "along c": 14}, "hole_density_of_states_mass_mₑ": 22, "effective_density_of_valence_states_at_300_K_per_cm3": 2.5e+21, "valence_top_at": "M", "distance_to_the_next_valence_band_eV": 0.0}, "ground_state": {"method": "r²SCAN", "program": "dft", "energy_above_hull_meV_per_atom": 0, "magnetic_order": "none"}, "notes_on_the_results": {"notes": ["HSE06 puts the valence top near k = (0.67, −0.33, 0.33), so the holes' masses may differ from these.", "The gap of these bands, 1.60 eV, is well under HSE06's with spin–orbit coupling, 3.22, but HSE06 can overstate the gaps of such compounds, so either may be the nearer."], "on_the_method": {"known_error": "We have no test on bands as narrow as its holes', whose masses depend strongly on the functional, and whose real carriers often hop as small polarons."}}, "run_times": {"this_property": ["r²SCAN single point with band energies, 3 runs (9 atoms, 96 k-points): from 15 s (bands at 50 k-points) to 45 s (bands at 233 k-points) on 4 vCPUs (Intel Xeon), summing to 88 s.", "r²SCAN single point with band energies, 2 runs (9 atoms, 96 k-points, bands at 320 k-points): 16 to 19 s each on 16 vCPUs (Intel Xeon).", "BoltzTraP2, band interpolation and Boltzmann transport (9 atoms, 4 bands, 331 irreducible k-points): 8 s on 4 vCPUs (AMD EPYC).", "Together these used 16 vCPU-minutes."]}}